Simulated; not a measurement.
{"formula": "Rb2PaI5Cl", "space_group": "I4mm", "property": "effective masses", "method": {"name": "r²SCAN+rVV10 without spin–orbit coupling or phonons, as the bare bands' conductivity masses, averaged over each edge's carriers at 300 K", "program": "The DFT code and BoltzTraP2 26.3.1"}, "notes": ["A carrier's mass is the harmonic mean over directions.", "The distance to the next band is the least at one k-point, among the states within 0.1 eV of the edge.", "The masses are averaged over magnetic domains.", "The moments are held in their order, which a real crystal may have lost at 300 K. Another order, even of nearly the same energy, can halve or double a heavy mass.", "Values are capped at 50 mₑ. A heavier mass is only rough, and the interpolation's noise can make it far too light.", "In reality an actinide's 5f bands are much changed by spin–orbit coupling and by correlation, which are left out, so the figures for any edge that is made of them are only a rough guide.", "The remaining notes are on the crystal's structure and ground state.", "Few compounds of Pa have been made, so a missing competing phase is likelier than usual.", "A partly filled 5f shell has several states in r²SCAN, and a calculation can end in one that is up to 0.1 eV per atom above the lowest, with another gap and another ranking of the magnetic orders.", "r²SCAN puts the filled 5f levels of protactinium too high and the empty ones too low, so the real gap may be much wider than r²SCAN's, as it was by 1.5 to 2 eV in our tests of three dioxides.", "With spin–orbit coupling a gap in r²SCAN+rVV10 is usually too narrow, so it needn't be nearer the real one than the gap without.", "r²SCAN+rVV10 can choose the wrong magnetic order, or give one to a crystal that really has none."], "caution": "Some of these results are doubtful; see the notes after them.", "structure": {"cell": {"a": 8.4, "c": 11.061}, "sites": [["Rb", "4b", 0, 0.5, 0], ["Pa", "2a", 0, 0, 0.243], ["I", "2a", 0, 0, 0.5135], ["I", "8c", 0.2552, 0.2552, 0.2534], ["Cl", "2a", 0, 0, 0.0084]], "relaxed_in": "r²SCAN+rVV10", "starting_structure": "a calculated one from the Alexandria database"}, "values": {"electron_mass_mₑ": 28, "electron_masses_by_direction_mₑ": {"in the ab plane": 36, "along c": 20}, "electron_density_of_states_mass_mₑ": 15, "effective_density_of_conduction_states_at_300_K_per_cm3": 1.5e+21, "distance_to_the_next_conduction_band_of_its_spin_eV": 0.0, "hole_mass_mₑ": "over 50", "hole_masses_by_direction_mₑ": {"in the ab plane": "over 50", "along c": "over 50"}, "hole_density_of_states_mass_mₑ": 20, "effective_density_of_valence_states_at_300_K_per_cm3": 2.3e+21, "distance_to_the_next_valence_band_of_its_spin_eV": 1.43}, "ground_state": {"method": "r²SCAN+rVV10", "program": "dft", "energy_above_hull_meV_per_atom": 29, "magnetic_order": "antiferromagnetic"}, "notes_on_the_results": {"notes": ["Holes: 6000 mₑ in the ab plane and 3500 along c, with a harmonic mean of 4800. Their density-of-states mass, with all bands and valleys, is 20.4 mₑ. At the edge's own wavevector, the next band of its spin lies 1.88 eV lower. Among the states within 0.1 eV of the edge, that vertical distance falls to about 1.43 eV.", "The gap of these bands, 1.17 eV, is well under HSE06's, 3.24, so their edges may be other states than the real ones, or have other shapes.", "The magnetic cell is twice as large as the crystal's primitive cell. That folds the bands, so the next band can be the same one, brought from another wavevector.", "The remaining notes are on the crystal's structure and ground state.", "The ground state's moments on protactinium are the spins alone, without the orbital moments that spin–orbit coupling brings. The real moments on protactinium, and their order, may be quite different, or they may vanish.", "The spins lie 8.1 Å or more apart and hardly couple, so they would be paramagnetic at all but the lowest temperatures."], "on_the_method": {"known_error": "We have no test on magnets or on bands as narrow as its electrons' and holes', whose masses depend strongly on the functional, and whose real carriers often hop as small polarons."}}, "run_times": {"this_property": ["r²SCAN+rVV10 single point with band energies, 5 runs (18 atoms, 64 k-points, spin-polarised): from 39 s (bands at 1 k-point) to 8.4 min (bands at 320 k-points) on 16 vCPUs (Intel Xeon), summing to 18 min.", "BoltzTraP2, band interpolation and Boltzmann transport (18 atoms, 14 bands, 80 irreducible k-points): 2 s on 4 vCPUs (AMD EPYC).", "Together these used 4.8 vCPU-hours."]}}